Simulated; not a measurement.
{"formula": "La2Au2Al3", "space_group": "C2/m", "property": "optical response and colour of a metal", "method": {"name": "r²SCAN", "program": "dft", "known_error": "In our tests on 21 metals, its reflectance near 633 nm missed the measured one by 4 percentage points in the median, but by 19 to 28 in copper, TiN and AuAl₂, and in an earlier test by 38 in VN."}, "notes": ["The spectrum is that of independent particles, without local fields or spin–orbit coupling. The free electrons' damping isn't calculated, but taken as 0.1 eV. The transitions between bands are smeared by 0.1 eV, and their lifetimes, which would smooth peaks and dips, are left out.", "A reflectance is a flat surface's at normal incidence, and the colour is that of its mirror reflection in daylight. They and ε are means over polarisations. The film is free-standing and has that mean ε, and the sunlight is AM1.5G. The sphere is far smaller than the wavelength, and a value for a range is a mean over photon energy.", "r²SCAN puts the filled d bands of Au too high, so any transitions from them begin too low, in a true metal by some tenths of an eV. r²SCAN misplaces the f levels of La, so the transitions from or to them are unreliable.", "The lowest plasmon is taken as the first energy at which ε₁ rises through zero with an ε₂ under 2, or under 5 if that zero is sharp. The strongest peak of energy loss can lie far higher. Over 8 eV ε₁ often grazes zero, so the plasmon can be many eV wide, and another zero could have counted. Its energy hasn't been tested against measurement."], "values": {"unscreened_plasma_energy_of_free_electrons_eV": 3.59, "least_unscreened_plasma_energy_over_polarisations_eV": 3.29, "polarisation_of_plasmon_and_onset": "in the direction in which the crystal conducts best", "lowest_plasmon_eV": 13.31, "interband_onset_eV": null, "reflectance_percent": {"450 nm": 55, "550 nm": 58, "633 nm": 59, "650 nm": 59}, "permittivity_at_633_nm": {"ε1": -5.9, "ε2": 20}, "interband_ε2": {"0.5 eV": 77, "0.75 eV": 56, "1 eV": 39, "1.25 eV": 33, "1.5 eV": 27, "2 eV": 19, "3 eV": 9.9, "5 eV": 8.8}, "plasmonic_quality_−ε1/ε2_at_633_nm": 0.3, "colour_CIELAB": {"L*": 81, "a*": 0, "b*": 3, "C*": 3}, "sunlight_absorbed_by_an_opaque_piece_percent": 38, "daylight_through_a_10_nm_film_percent": 26, "width_of_hyperbolic_range_eV": 0.0, "absorption_of_a_small_sphere_in_water_um2_per_um3": {"400 to 700 nm": 19, "700 to 1350 nm": 4.9}, "mean_interband_ε2_from_800_to_2500_nm": 44}, "structure": {"cell": {"a": 10.97, "b": 4.503, "c": 6.926, "beta": 114.82}, "sites": [["La", "4i", 0.3474, 0, 0.2136], ["Au", "4i", 0.3528, 0, 0.7416], ["Al", "2a", 0, 0, 0], ["Al", "4i", 0.1016, 0, 0.427]], "relaxed_in": "r²SCAN", "starting_structure": "a calculated one from the Alexandria database"}, "ground_state": {"method": "r²SCAN", "program": "dft", "energy_above_hull_meV_per_atom": 95, "magnetic_order": "none"}, "notes_on_the_results": {"notes": ["The free electrons' plasma energy is 3.59 eV (4.0 at 6° from a, 3.4 nearly perpendicular to the ab plane and 3.3 along b). The plasmon is given for light polarised in the direction in which the crystal conducts best. That polarisation's ε₁ first rises through zero at 3.31 eV, but with an ε₂ of 8.5 that is too damped to count as a plasmon. The lowest zero that is sharp, or has little loss, is the plasmon at 13.31 eV.", "For light polarised in the direction in which the crystal conducts best, the ε₂ of the transitions between bands is already over 1 at 0.3 eV, the lowest energy that is looked at, so no onset is given. A clear window, in which it stays under 1 just above the plasmon, is looked for only where the plasmon lies under 5 eV.", "At 633 nm, by axis, ε is −15 + 22i at 53° from c, −1.5 + 23i along b and −1.2 + 14i at 28° from a. Depending on the polarisation, the reflectance runs from 50 to 70%, a contrast of 20 points.", "The absorption of a small sphere of it in water has no strong, clear peak between 0.5 and 5 eV, but rises to 59 μm² per μm³ by 5 eV. The sphere's plasmon needs ε₁ near −3.5 and a small ε₂.", "From 3.22 eV to 3.58 eV, ε₁ is negative for one polarisation and positive for another, and that is the widest of several such stretches. But to count as hyperbolic it has to be larger in size than ε₂ in both, and no such range is 0.05 eV wide. Within that stretch it comes nearest at 3.36 eV, where ε is −3.3 + 7.8i at 48° from c and 0.53 + 9.5i at 23° from a."]}, "run_times": {"this_property": ["r²SCAN single point with independent-particle optics (7 atoms, 420 k-points, 105 bands, k·p interpolation between the k-points): 98 s on 4 vCPUs (AMD EPYC)."]}}